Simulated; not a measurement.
{"title": "A matched pair for the selective deposition of HfO₂: HfI₄, with Si(nPr)(OMe)₃ as the inhibitor, on Cu(111) and on SiO₂", "precursor": "HfI₄ [hafnium tetraiodide]", "inhibitor": "Si(nPr)(OMe)₃ [trimethoxy(propyl)silane]", "co-reactant": "H₂O [water]", "series": ["Selective deposition: each precursor, after Si(nPr)(OMe)₃ [trimethoxy(propyl)silane], on two surfaces. The first is bare Cu(111), and the second is amorphous SiO₂ with 4.1 OH per nm²", "Selective deposition: HfI₄ [hafnium tetraiodide], after each inhibitor, on two surfaces. The first is bare Cu(111), and the second is amorphous SiO₂ with 4.1 OH per nm²"], "method": "Plane-wave PAW DFT, on periodic slabs. Learned potentials quenched any glass and proposed the poses and paths, and r²SCAN+rVV10 refined the lowest, so it gives the structures, bond lengths and charges. The other functionals' energies are single points on those structures, with hybrids only where the slab has a gap. A lower pose or path may exist, and only a few sorts of first reaction were searched. On a layer those were up to three sorts at what is left of the surface, and one attack on the inhibitor.", "known_errors": "Such calculations failed our test of whether they predict a measured selectivity. A kinetic rule, which we fixed beforehand, turned their energies into a call of growth on one surface, on the other, or with no selectivity. It was right for 22 of 50 published cases (44%), where always saying “no selectivity” is right for 25. Of the 25 selective cases it got 6 and had 3 backwards, and it called 9 of the other 25 selective. Where all the functionals agreed it was right for 19 of 38. On 24 further cases it got 11, as does that same guess. This tests the slabs, the energies and that rule together, and says nothing of any one energy's accuracy. The simpler comparisons of rates that are given here weren't tested themselves, and neither they nor the methods' agreement should be read as a forecast of whether or where a film grows. Each surface is one small, ideal patch, which is taken to stay as it is. A rate is that of the most reactive site that was found, however scarce, so a face with few such sites can seem as reactive as one with many. Steps, grain boundaries, dirt, later reactions, the precursor's decomposition in the gas and the growth of nuclei are left out, so a ratio of first steps' rates isn't a film's selectivity. This method's transition states missed our check against measurements: r²SCAN+rVV10 put 18 of 19, mostly of small molecules on silicon and metals, lower against the gas than experiments do, and was off by 0.38 eV on average (76% of their mean size, or 3.7 decades in a rate at 250 °C), and rev-vdW-DF2 by 0.30 eV (59%). A second check judged r²SCAN+rVV10's mean errors by pass marks that we fixed beforehand. Its measurements are mostly of small molecules, and its desorptions mostly of weakly bound ones, near 200 K. The 55 free-energy barriers to desorption from metals were 22% off, mostly too high, which passes, but is no better than guessing one value for all (rev-vdW-DF2 was 30% off, mostly too low, and misses). Without Au and Ag r²SCAN+rVV10's error is 32%, which would miss. The 31 on bare oxides and graphite were 18% off, which passes (rev-vdW-DF2 was 29% off, and misses). The 20 prefactors of desorption were 1.5 decades off, mostly too high, which only just passes, but is no better than guessing one value for all. The 16 free-energy barriers to a first reaction on metals were 26% off, mostly too low, which misses (rev-vdW-DF2 was 26% off, mostly too low, and misses). The 14 free-energy barriers to a layer's decomposition on metals were 51% off, mostly too high, which misses, and is no better than guessing one value for all (rev-vdW-DF2 was 50% off, and misses). The worst was four times too high, in a perfect layer that left its fragments no free site, and 3 more layers gave no value. The 10 chances that a precursor reacts at a collision were 4.2 decades off, too high in 8, which misses, and is no better than guessing one value for all (rev-vdW-DF2 was 4.0 decades off, too high in 8, and misses). About half of those references are our estimates from the dose that saturates a face, whereas the calculation is for its best site. The 12 chances that H₂ or CH₄ reacts at a collision with a metal were 1.6 decades off, too high in 12, which passes (rev-vdW-DF2 was 1.0 decades off, too high in 10, and passes). The 43 full layers' densities were 27% off, which misses. On metals the outcome was right for 42 of 43 molecules that react on heating, and 18 of 27 that leave whole, which misses. Another 5 of its slowest cases hadn't ended. No rate was checked for a precursor of Mo, Ru or Hf, on a native oxide, or for any precursor on a layer. The SiO₂ slab isn't in its lowest form. The values here count from the slab as it was prepared, unless they say otherwise.", "definitions": "Energies are electronic ones, in eV, with no zero-point term. A binding energy, a top and a reaction energy count from the surface and the molecule apart, and are negative where they lie lower. A reaction's top is its highest saddle, or what stands in for one, and its products may lie higher still. Its barrier is that top above the whole molecule's bound state, as it's given. No barrier was searched between that state and the gas or a path's start, so the desorption barrier is taken as the binding's size. A reaction's values are those of the site where its path was followed, and its product may lie lower at another. A table of the fastest reaction's rates takes each method's own fastest at each temperature. But on a layer each reaction's way in from the gas was followed too, and gives the top where it's the harder step. A layer's loss counts from the intact layer, with any co-reactant apart. It's that of one of the better-held molecules, so a weaker one may go sooner, and the last ones later. A method that has no value for it is given r²SCAN+rVV10's in the fates. Those and the uptakes are a freshly dosed layer's, before any co-reactant. A star marks what is bound to the surface, and ·H a molecule or ligand that has taken up a hydrogen.", "rates": {"about": "Rates are by transition-state theory, from each named method's energies on r²SCAN+rVV10's structures, with a value for each temperature. The spread is the range of the methods' logarithms. rev-vdW-DF2 and optB88-vdW are close kin, so their agreement shows little. Gases are ideal, with their translation, rigid rotation, symmetry number and spin. Calculated vibrations are r²SCAN+rVV10's harmonic ones, of the whole molecule and of the surface's light atoms that it engages. A small imaginary one counts as real, and any under 50 cm⁻¹ is raised to that. Vibrations from the clean face are r²SCAN+rVV10's harmonic ones for the same sort of state without the inhibitor, so they leave out any entropy that crowding takes. Estimated vibrations come from a rule of ours, which turns a gas's rigid motions into soft vibrations and is fitted to calculated ones, so their prefactors are only typical ones. On 919 calculated states, most of them outside that fit, it misses the free energy's thermal part by 12% on average (about 13-fold in a rate at 280 °C), and by far more with bulky ligands, so it's shifted to match a like calculated state where there is one. Every site is taken to cover 0.2 nm², to match the calculated one, to ignore its neighbours and to trap each molecule that strikes it while it's empty. Desorption follows from that by detailed balance. “At once” marks a constant over kT/h, about 10¹³ s⁻¹, where this theory fails and no spread is given. A reaction's rate is how fast an unreacted site is converted for good, if that were its only reaction. A product can fall back until its by-product leaves, or until a further step uses it up, which is assumed to take a second. Only the time that a site spends unreacted is counted, so a rate can exceed that step's. A layer's group that leaves as a molecule counts as lost only once it's in the gas. An H atom that splits off an arriving molecule on a metal is assumed not to return. The rate includes the wait for a molecule, so it can't exceed the collisions, and methods that all reach that limit may still differ on the barrier. Tunnelling, other conformers and a weakly bound molecule's free gliding are left out, so the spread isn't the whole error. These are single steps on an ideal face, and not rates of growth.", "celsius": [150, 250, 350], "pressures_Pa": {"precursor": 10, "inhibitor": 100, "co-reactant": 100}}, "surfaces": {"Cu(111)": {"is": "bare Cu(111)", "work_function_eV": {"r²SCAN+rVV10": 4.93}}, "SiO₂": {"is": "amorphous SiO₂ with 4.1 OH per nm²", "note": "This is one patch of 1.5 nm² of one glass, whose sites differ from each other and from other patches'. It has strained small rings, and hollows about 5 Å deep.", "its_form_here": "These are the values of another form of the surface, 0.02 eV below the prepared one in r²SCAN+rVV10, to which it relaxed once a molecule was taken off.", "slab's_band_edges_from_the_vacuum_eV": {"r²SCAN+rVV10": {"highest_filled": -7.92, "lowest_empty": -1.74}, "HSE06-D3(BJ)": {"highest_filled": -8.86, "lowest_empty": -1.55}}}}, "precursor_on_the_clean_surfaces": {"Cu(111)": {"cell": "0.88 nm², 64 atoms before the gas, 4×4 k-points and 510 eV", "whole_molecule": {"held_by": "7 bonds between its Hf and the face's Cu and 8 bonds between its I and the face's Cu", "shortest_distances_Å": {"its Hf to the face's Cu": 2.39, "its I to the face's Cu": 2.74}, "its_most_stretched_bond": "Hf–I, by 10%", "bader_charge_of_the_bound_molecule_e": -0.05, "binding_energy_eV": {"r²SCAN+rVV10": -2.83, "rev-vdW-DF2": -2.14, "optB88-vdW": -2.1, "spread": "0.73 eV (26%)"}, "vibrations": "calculated", "desorption": {"log10_prefactor_per_second_at_250_C": 17.4, "log10_rate_constant_per_second": {"r²SCAN+rVV10": [-15.0, -8.8, -4.6], "rev-vdW-DF2": [-6.8, -2.1, 1.0], "optB88-vdW": [-6.3, -1.8, 1.3], "spread": [8.7, 7.0, 5.9]}}}, "fastest_reaction_by_r²SCAN+rVV10_at_250_C": {"equation": "HfI₄ → HfI₃* + I*", "doubts": ["Some of these results are doubtful; see the notes after them."], "sort": "scission of its Hf–I bond", "lengths_at_its_top_Å": {"Hf–I, parting": 3.89}, "bader_charge_of_the_gas's_atoms_at_its_end_e": 0.03, "barrier_eV": {"r²SCAN+rVV10": 0.2, "rev-vdW-DF2": 0.16, "optB88-vdW": 0.14, "spread": "0.06 eV (30%)"}, "top_eV": {"r²SCAN+rVV10": -2.63, "rev-vdW-DF2": -1.97, "optB88-vdW": -1.96, "spread": "0.67 eV (25%)"}, "reaction_energy_eV": {"r²SCAN+rVV10": -2.74, "rev-vdW-DF2": -2.12, "optB88-vdW": -2.14, "spread": "0.62 eV (23%)"}, "vibrations": "calculated", "log10_prefactor_per_second_at_250_C": 12.3, "notes_on_the_results": {"doubts": ["By r²SCAN+rVV10 at 250 °C its product mostly falls back, so its rate rests on the assumed further step, and would be higher if that is quicker, as when its parts move apart on the metal or one of them desorbs."]}}, "log10_rate_of_the_fastest_reaction_per_site_per_second": {"r²SCAN+rVV10": [-0.8, -0.6, -0.4], "rev-vdW-DF2": [0.0, 0.1, 0.1], "optB88-vdW": [0.8, 0.7, 0.6], "spread": [1.6, 1.3, 1.0]}}, "SiO₂": {"cell": "1.45 nm², 101 atoms before the gas, 1×1 k-points and 540 eV", "whole_molecule": {"held_by": "2 bonds between its Hf and the face's O and 1 hydrogen bond between its I and the face's H", "shortest_distances_Å": {"its Hf to the face's O": 2.27, "its I to the face's H": 2.64}, "its_most_stretched_bond": "Hf–I, by 6%", "bader_charge_of_the_bound_molecule_e": -0.02, "binding_energy_eV": {"r²SCAN+rVV10": -1.35, "rev-vdW-DF2": -1.09, "optB88-vdW": -1.35, "HSE06-D3(BJ)": -1.64, "ωB97M-V": -1.52, "spread": "0.55 eV (41%)"}, "vibrations": "calculated", "desorption": {"log10_prefactor_per_second_at_250_C": 18.6, "log10_rate_constant_per_second": {"r²SCAN+rVV10": [3.4, 6.3, 8.3], "rev-vdW-DF2": [6.5, 8.8, 10.4], "optB88-vdW": [3.4, 6.3, 8.3], "HSE06-D3(BJ)": [0.0, 3.5, 5.9], "ωB97M-V": [1.4, 4.7, 6.9], "spread": [6.5, 5.3, 4.5]}}}, "fastest_reaction_by_r²SCAN+rVV10_at_250_C": {"equation": "O–H* + HfI₄ → O–HfI₃* + HI", "sort": "exchange of its I with the face's O–H", "lengths_at_its_top_Å": {"O–H, parting": 1.35, "H–I, forming": 1.8, "Hf–O, forming": 2.02}, "barrier_eV": {"r²SCAN+rVV10": 0.54, "rev-vdW-DF2": 0.51, "optB88-vdW": 0.49, "HSE06-D3(BJ)": 0.7, "ωB97M-V": 0.7, "spread": "0.21 eV (39%)"}, "top_eV": {"r²SCAN+rVV10": -0.81, "rev-vdW-DF2": -0.58, "optB88-vdW": -0.86, "HSE06-D3(BJ)": -0.94, "ωB97M-V": -0.83, "spread": "0.36 eV (44%)"}, "reaction_energy_with_the_by_product_in_the_gas_eV": {"r²SCAN+rVV10": -0.58, "rev-vdW-DF2": -0.41, "optB88-vdW": -0.64, "HSE06-D3(BJ)": -0.67, "ωB97M-V": -0.8, "spread": "0.39 eV (67%)"}, "the_same_with_the_product_settled_to_a_lower_form_which_the_rates_do_not_use_eV": {"r²SCAN+rVV10": -0.7, "rev-vdW-DF2": -0.58, "optB88-vdW": -0.75, "HSE06-D3(BJ)": -0.79, "ωB97M-V": -0.87, "spread": "0.29 eV (41%)"}, "desorption_barrier_of_the_by_product_eV": {"r²SCAN+rVV10": 0.32, "rev-vdW-DF2": 0.29, "optB88-vdW": 0.37, "HSE06-D3(BJ)": 0.41, "ωB97M-V": 0.3, "spread": "0.12 eV (38%)"}, "vibrations": "calculated", "log10_prefactor_per_second_at_250_C": 13.8}, "log10_rate_of_the_fastest_reaction_per_site_per_second": {"r²SCAN+rVV10": [4.0, 3.9, 3.9], "rev-vdW-DF2": [4.0, 3.9, 3.7], "optB88-vdW": [4.0, 3.9, 3.9], "HSE06-D3(BJ)": [4.0, 3.9, 3.9], "ωB97M-V": [4.0, 3.9, 3.9], "spread": [0.0, 0.0, 0.2]}}}, "inhibitor_on_the_clean_surfaces": {"Cu(111)": {"cell": "1.48 nm², 108 atoms before the gas, 3×3 k-points and 540 eV", "whole_molecule": {"held_by": "no bond or hydrogen bond, going by distances", "shortest_distances_Å": {"its O to the face's Cu": 2.24}, "bader_charge_of_the_bound_molecule_e": -0.05, "binding_energy_eV": {"r²SCAN+rVV10": -1.28, "rev-vdW-DF2": -0.89, "optB88-vdW": -1.09, "spread": "0.39 eV (30%)"}, "vibrations": "calculated", "desorption": {"log10_prefactor_per_second_at_250_C": 18.7, "log10_rate_constant_per_second": {"r²SCAN+rVV10": [4.3, 7.1, 8.9], "rev-vdW-DF2": [9.0, 10.9, 12.1], "optB88-vdW": [6.6, 8.9, 10.5], "spread": [4.7, 3.8, 3.2]}}}, "fastest_reaction_by_r²SCAN+rVV10_at_250_C": {"equation": "Si(nPr)(OMe)₃ → C₆H₁₅O₃Si* + H*, by C–H scission", "doubts": ["Some of these results are doubtful; see the notes after them."], "sort": "scission of one of its C–H bonds", "lengths_at_its_top_Å": {"C–H, parting": 1.71}, "bader_charge_of_the_gas's_atoms_at_its_end_e": -0.66, "barrier_eV": {"r²SCAN+rVV10": 1.35, "rev-vdW-DF2": 1.44, "optB88-vdW": 1.56, "spread": "0.21 eV (16%)"}, "top_eV": {"r²SCAN+rVV10": 0.07, "rev-vdW-DF2": 0.55, "optB88-vdW": 0.47, "spread": "0.48 eV"}, "reaction_energy_eV": {"r²SCAN+rVV10": -0.72, "rev-vdW-DF2": -0.12, "optB88-vdW": -0.22, "spread": "0.60 eV (83%)"}, "vibrations": "calculated and estimated", "log10_prefactor_per_second_at_250_C": 12.2, "notes_on_the_results": {"doubts": ["By r²SCAN+rVV10 at 250 °C its H could return within a second, so its rate holds only if that H is carried off.", "Its reaction energy is that of a lower form of the product, to which no way was calculated."]}}, "log10_rate_of_the_fastest_reaction_per_site_per_second": {"r²SCAN+rVV10": [-2.1, -1.2, -1.2], "rev-vdW-DF2": [-6.8, -5.8, -5.1], "optB88-vdW": [-5.9, -5.1, -4.5], "spread": [4.7, 4.6, 3.9]}, "other_reactions": [{"equation": "Si(nPr)(OMe)₃ → Si(nPr)(OMe)₂* + OMe*", "doubts": ["Some of these results are doubtful; see the notes after them."], "r²SCAN+rVV10": {"top_eV": -0.12, "reaction_energy_eV": -0.55}, "notes_on_the_results": {"doubts": ["At 250 °C its product mostly falls back.", "Its reaction energy is that of a lower form of the product, to which no way was calculated."]}}]}, "SiO₂": {"cell": "1.45 nm², 101 atoms before the gas, 1×1 k-points and 540 eV", "whole_molecule": {"held_by": "2 hydrogen bonds between its O and the face's H", "shortest_distances_Å": {"its O to the face's H": 1.68}, "bader_charge_of_the_bound_molecule_e": 0.07, "binding_energy_eV": {"r²SCAN+rVV10": -1.42, "rev-vdW-DF2": -1.36, "optB88-vdW": -1.7, "HSE06-D3(BJ)": -1.54, "ωB97M-V": -1.47, "spread": "0.34 eV (24%)"}, "vibrations": "calculated", "desorption": {"log10_prefactor_per_second_at_250_C": 20.5, "log10_rate_constant_per_second": {"r²SCAN+rVV10": [4.8, 7.8, 9.9], "rev-vdW-DF2": [5.6, 8.5, 10.4], "optB88-vdW": [1.5, 5.2, 7.6], "HSE06-D3(BJ)": [3.4, 6.7, 8.9], "ωB97M-V": [4.3, 7.4, 9.5], "spread": [4.1, 3.3, 2.8]}}}, "fastest_reaction_by_r²SCAN+rVV10_at_250_C": {"equation": "O–H* + Si(nPr)(OMe)₃ → O–Si(nPr)(OMe)₂* + MeOH", "sort": "exchange of its OMe with the face's O–H", "lengths_at_its_top_Å": {"O–H, parting": 1.36, "Si–O, parting": 1.78, "H–O, forming": 1.08, "Si–O, forming": 2.09}, "barrier_eV": {"r²SCAN+rVV10": 1.37, "rev-vdW-DF2": 1.32, "optB88-vdW": 1.45, "HSE06-D3(BJ)": 1.47, "ωB97M-V": 1.46, "spread": "0.15 eV (11%)"}, "top_eV": {"r²SCAN+rVV10": -0.06, "rev-vdW-DF2": -0.04, "optB88-vdW": -0.26, "HSE06-D3(BJ)": -0.07, "ωB97M-V": -0.01, "spread": "0.25 eV"}, "reaction_energy_with_the_by_product_in_the_gas_eV": {"r²SCAN+rVV10": -0.9, "rev-vdW-DF2": -0.85, "optB88-vdW": -1.02, "HSE06-D3(BJ)": -1.0, "ωB97M-V": -0.91, "spread": "0.17 eV (19%)"}, "desorption_barrier_of_the_by_product_eV": {"r²SCAN+rVV10": 0.4, "rev-vdW-DF2": 0.32, "optB88-vdW": 0.43, "HSE06-D3(BJ)": 0.33, "ωB97M-V": 0.39, "spread": "0.11 eV (27%)"}, "vibrations": "calculated", "log10_prefactor_per_second_at_250_C": 12.0}, "log10_rate_of_the_fastest_reaction_per_site_per_second": {"r²SCAN+rVV10": [-3.7, -3.2, -3.2], "rev-vdW-DF2": [-3.4, -3.3, -3.3], "optB88-vdW": [-4.5, -1.6, -1.6], "HSE06-D3(BJ)": [-4.8, -3.0, -3.1], "ωB97M-V": [-4.7, -3.6, -3.6], "spread": [1.4, 2.0, 2.0]}}}, "inhibitor_layers": {"Cu(111)": {"form": "a layer of SiC₆H₁₅O₃ from Si(nPr)(OMe)₃, held by C–Cu and O–Cu bonds (Si(nPr)(OMe)₃ → SiC₆H₁₅O₃* + ½ H₂)", "molecules_in_the_cell": 3, "molecules_per_nm2": 2.0, "height_Å": 6.2, "bonds_to_the_face": {"C–Cu": {"for_each_molecule": 1.0, "mean_Å": 2.05}}, "share_of_the_face_hidden_from_above": 0.94, "widest_opening_from_above_Å": 1.5, "widest_opening_with_one_missing_Å": 4.8, "energy_of_adding_the_first_eV": {"r²SCAN+rVV10": -0.35, "rev-vdW-DF2": 0.07, "optB88-vdW": -0.09, "spread": "0.42 eV (120%)"}, "notes_on_the_results": {"doubts": ["By r²SCAN+rVV10 this form wouldn't be taken up in 100 s at 100 Pa and then stay for a second, between 100 and 300 °C, so the layer may not form.", "At 200 °C, with the inhibitor at 100 Pa and what it gives off at 0.1 Pa, this layer's free energy is about 1.4 eV a cell above that of the clean face, by r²SCAN+rVV10 and a lone molecule's thermal terms. So it would fill only with more of the inhibitor, or less of that gas."]}}, "SiO₂": {"form": "a layer of SiC₅H₁₃O₂ from Si(nPr)(OMe)₃, held by Si–O bonds, in place of some of the face's H (Si(nPr)(OMe)₃ + H* → SiC₅H₁₃O₂* + CH₄O)", "molecules_in_the_cell": 4, "molecules_per_nm2": 2.8, "height_Å": 4.7, "bonds_to_the_face": {"Si–O": {"for_each_molecule": 1.0, "mean_Å": 1.64}}, "hydrogen_bonds": {"the face's O–H to its O": {"for_each_molecule": 0.2, "mean_Å": 1.66}}, "share_of_the_face_hidden_from_above": 0.97, "widest_opening_from_above_Å": 0.7, "widest_opening_with_one_missing_Å": 4.2, "face's_protons_left_in_the_cell": {"O–H": 2}, "energy_of_adding_the_first_eV": {"r²SCAN+rVV10": -0.97, "rev-vdW-DF2": -0.94, "optB88-vdW": -1.12, "HSE06-D3(BJ)": -1.1, "ωB97M-V": -1.0, "spread": "0.18 eV (19%)"}, "loss_by_heat": {"equation": "C₅H₁₃O₂Si* + H* → C₃H₈ + C₂H₆O₂Si*", "doubts": ["The step C₅H₁₃O₂Si* + H* → C₃H₈ + C₂H₆O₂Si* uses up a cell's 2 remaining acidic H, so by itself it can take at most 2 of its 4 molecules, and only thins the layer.", "Some of these results are doubtful; see the notes after them."], "top_eV": {"r²SCAN+rVV10": 2.6, "rev-vdW-DF2": 2.54, "optB88-vdW": 2.65, "HSE06-D3(BJ)": 2.67, "ωB97M-V": 2.79, "spread": "0.25 eV (10%)"}, "reaction_energy_with_the_by_product_in_the_gas_eV": {"r²SCAN+rVV10": -0.63, "rev-vdW-DF2": -0.66, "optB88-vdW": -0.49, "HSE06-D3(BJ)": -0.66, "ωB97M-V": -0.55, "spread": "0.17 eV (27%)"}, "vibrations": "calculated", "log10_rate_per_molecule_per_second": {"r²SCAN+rVV10": [-17.2, -11.5, -7.6], "rev-vdW-DF2": [-16.5, -10.9, -7.1], "optB88-vdW": [-17.7, -11.9, -8.0], "HSE06-D3(BJ)": [-17.9, -12.1, -8.1], "ωB97M-V": [-19.4, -13.3, -9.1], "spread": [2.9, 2.4, 2.0]}, "notes_on_the_results": {"doubts": ["A stretch of its way has no located saddle, and a higher one may lie there.", "The step C₅H₁₃O₃Si* + H* → C₅H₁₄O₃Si uses up a cell's 2 remaining acidic H, so by itself it can take at most 2 of its 4 molecules, and only thins the layer.", "The layer is crowded, in that its weakest molecule gains 0.3 eV less than a lone one in r²SCAN+rVV10. Any one molecule's loss can relieve that, so a fast loss may only thin the layer."]}}, "loss_by_H₂O": {"equation": "C₅H₁₃O₂Si* + H₂O → C₅H₁₄O₃Si + H*", "doubts": ["Some of these results are doubtful; see the notes after them."], "top_eV": {"r²SCAN+rVV10": 0.93, "rev-vdW-DF2": 0.95, "optB88-vdW": 0.96, "HSE06-D3(BJ)": 1.08, "ωB97M-V": 1.05, "spread": "0.15 eV (16%)"}, "reaction_energy_with_the_by_product_in_the_gas_eV": {"r²SCAN+rVV10": 1.01, "rev-vdW-DF2": 0.88, "optB88-vdW": 1.29, "HSE06-D3(BJ)": 1.08, "ωB97M-V": 1.17, "spread": "0.41 eV (41%)"}, "vibrations": "calculated", "log10_rate_per_molecule_per_second": {"r²SCAN+rVV10": [-9.8, -7.7, -6.3], "rev-vdW-DF2": [-10.0, -7.9, -6.5], "optB88-vdW": [-10.1, -8.0, -6.5], "HSE06-D3(BJ)": [-11.5, -9.1, -7.5], "ωB97M-V": [-11.2, -8.8, -7.3], "spread": [1.7, 1.4, 1.2]}, "notes_on_the_results": {"doubts": ["The layer is crowded, in that its weakest molecule gains 0.3 eV less than a lone one in r²SCAN+rVV10. Any one molecule's loss can relieve that, so a fast loss may only thin the layer."]}}, "notes_on_the_results": {"doubts": ["By r²SCAN+rVV10 this form wouldn't be taken up in 100 s at 100 Pa and then stay for a second, between 100 and 300 °C, so the layer may not form."]}}}, "precursor_on_a_full_layer": {"Cu(111)": "It wasn't calculated, since this layer isn't shown to stay at any of these temperatures, by any of the methods.", "SiO₂": {"note": "These take the layer as given, though r²SCAN+rVV10 doesn't show it to stay at 150 or 250 or 350 °C.", "cell": "1.45 nm², with 181 atoms in the slab and its layer, 1×1 k-points and a cutoff of 540 eV", "whole_molecule": {"held_by": "no bond or hydrogen bond, going by distances", "shortest_distances_Å": {"its I to an inhibitor's H": 3.15}, "height_of_its_Hf_above_the_undisturbed_layer's_highest_heavy_atom_Å": 2.7, "bader_charge_of_the_bound_molecule_e": 0.05, "binding_energy_eV": {"r²SCAN+rVV10": -0.51, "rev-vdW-DF2": -0.45, "optB88-vdW": -0.67, "HSE06-D3(BJ)": -0.68, "ωB97M-V": -0.61, "spread": "0.23 eV (45%)"}, "vibrations": "estimated", "desorption": {"log10_rate_constant_per_second": {"r²SCAN+rVV10": ["at once", "at once", "at once"], "rev-vdW-DF2": ["at once", "at once", "at once"], "optB88-vdW": [11.1, 12.4, "at once"], "HSE06-D3(BJ)": [11.0, 12.3, "at once"], "ωB97M-V": [11.8, 13.0, "at once"]}}}, "fastest_reaction_by_r²SCAN+rVV10_at_250_C": {"equation": "O–H* + HfI₄ → O–HfI₃* + HI", "sort": "exchange of its I with the face's O–H", "lengths_at_its_top_Å": {"O–H, parting": 1.92, "H–I, forming": 1.63, "Hf–O, forming": 2.04}, "barrier_eV": {"r²SCAN+rVV10": 1.84, "rev-vdW-DF2": 2.09, "optB88-vdW": 1.98, "HSE06-D3(BJ)": 1.77, "ωB97M-V": 1.4, "spread": "0.69 eV (38%)"}, "top_eV": {"r²SCAN+rVV10": 1.33, "rev-vdW-DF2": 1.63, "optB88-vdW": 1.31, "HSE06-D3(BJ)": 1.09, "ωB97M-V": 0.79, "spread": "0.84 eV (63%)"}, "reaction_energy_with_the_by_product_in_the_gas_eV": {"r²SCAN+rVV10": 0.76, "rev-vdW-DF2": 0.94, "optB88-vdW": 0.68, "HSE06-D3(BJ)": 0.59, "ωB97M-V": 0.28, "spread": "0.66 eV (87%)"}, "desorption_barrier_of_the_by_product_eV": "The products lie under 0.1 eV higher apart than where the path ended, which may be a strained state.", "vibrations": "from the clean face and estimated", "log10_prefactor_per_second_at_250_C": 13.0}, "log10_rate_of_the_fastest_reaction_per_site_per_second": {"r²SCAN+rVV10": [-16.1, -13.2, -11.3], "rev-vdW-DF2": [-19.7, -16.1, -13.7], "optB88-vdW": [-15.8, -13.0, -11.1], "HSE06-D3(BJ)": [-13.2, -10.9, -9.3], "ωB97M-V": [-9.8, -8.0, -6.9], "spread": [9.9, 8.1, 6.8]}, "other_reactions": [{"equation": "O–[C₅H₁₃O₂Si]* + HfI₄ → O–HfI₃* + [C₅H₁₃O₂Si]I, where the inhibitor's group is in square brackets", "doubts": ["Its way in between the inhibitors wasn't followed all the way from the gas, and may have a higher point.", "Some of these results are doubtful; see the notes after them."], "r²SCAN+rVV10": {"top_eV": 2.45, "reaction_energy_with_the_by_product_in_the_gas_eV": 0.0}, "notes_on_the_results": {"doubts": ["Its saddle wasn't followed down to the reactants and the products.", "In the learned potential its products didn't keep the equation's bonds while they lay together on the surface, so only their energy apart is given.", "Other bonds changed too, or an inhibitor was pushed up, and the energies include that."]}}]}}, "precursor_on_a_layer_with_one_molecule_missing": {"Cu(111)": "It wasn't calculated, since this layer isn't shown to stay at any of these temperatures, by any of the methods.", "SiO₂": {"note": "These take the layer as given, though r²SCAN+rVV10 doesn't show it to stay at 150 or 250 or 350 °C.", "cell": "1.45 nm², with 161 atoms in the slab and its layer, 1×1 k-points and a cutoff of 540 eV", "whole_molecule": {"held_by": "bonding of its Hf to an inhibitor's O", "shortest_distances_Å": {"its Hf to an inhibitor's O": 2.31}, "height_of_its_Hf_above_the_undisturbed_layer's_highest_heavy_atom_Å": 0.1, "bader_charge_of_the_bound_molecule_e": -0.01, "binding_energy_eV": {"r²SCAN+rVV10": -1.39, "rev-vdW-DF2": -1.1, "optB88-vdW": -1.41, "HSE06-D3(BJ)": -1.55, "ωB97M-V": -1.67, "spread": "0.57 eV (41%)"}, "vibrations": "estimated", "desorption": {"log10_prefactor_per_second_at_250_C": 18.1, "log10_rate_constant_per_second": {"r²SCAN+rVV10": [1.0, 4.3, 6.5], "rev-vdW-DF2": [4.4, 7.1, 8.8], "optB88-vdW": [0.6, 4.0, 6.2], "HSE06-D3(BJ)": [-0.9, 2.7, 5.2], "ωB97M-V": [-2.4, 1.6, 4.2], "spread": [6.8, 5.5, 4.6]}}}, "fastest_reaction_by_r²SCAN+rVV10_at_250_C": {"equation": "O–H* + HfI₄ → O–HfI₃* + HI", "sort": "exchange of its I with the face's O–H", "lengths_at_its_top_Å": {"O–H, parting": 1.36, "H–I, forming": 1.77, "Hf–O, forming": 2.01}, "barrier_eV": {"r²SCAN+rVV10": 0.68, "rev-vdW-DF2": 0.65, "optB88-vdW": 0.6, "HSE06-D3(BJ)": 0.47, "ωB97M-V": 0.75, "spread": "0.28 eV (41%)"}, "top_eV": {"r²SCAN+rVV10": -0.7, "rev-vdW-DF2": -0.45, "optB88-vdW": -0.82, "HSE06-D3(BJ)": -1.08, "ωB97M-V": -0.92, "spread": "0.63 eV (90%)"}, "reaction_energy_with_the_by_product_in_the_gas_eV": {"r²SCAN+rVV10": -0.77, "rev-vdW-DF2": -0.53, "optB88-vdW": -0.82, "HSE06-D3(BJ)": -1.03, "ωB97M-V": -1.1, "spread": "0.57 eV (74%)"}, "desorption_barrier_of_the_by_product_eV": {"r²SCAN+rVV10": 0.29, "rev-vdW-DF2": 0.29, "optB88-vdW": 0.39, "HSE06-D3(BJ)": 0.43, "ωB97M-V": 0.27, "spread": "0.16 eV (55%)"}, "vibrations": "calculated and from the clean face and estimated", "log10_prefactor_per_second_at_250_C": 13.1}, "log10_rate_of_the_fastest_reaction_per_site_per_second": {"r²SCAN+rVV10": [4.0, 3.9, 3.9], "rev-vdW-DF2": [3.9, 3.6, 3.0], "optB88-vdW": [4.0, 3.9, 3.9], "HSE06-D3(BJ)": [4.0, 3.9, 3.9], "ωB97M-V": [3.8, 3.9, 3.9], "spread": [0.2, 0.3, 0.9]}, "other_reactions": [{"equation": "O–[C₅H₁₃O₂Si]* + HfI₄ → O–HfI₃* + [C₅H₁₃O₂Si]I, where the inhibitor's group is in square brackets", "r²SCAN+rVV10": {"top_eV": 0.82, "reaction_energy_with_the_by_product_in_the_gas_eV": 0.51}}]}}, "comparison": {"about": "These are calculated steps on ideal slabs, and no forecast of whether or where a film grows, even where the methods agree. A rule that we built on such steps called 22 of 50 published cases of selective deposition rightly (44%), where always saying “no selectivity” gets 25. What follows comes from the same states as the rates above. The precursor's uptake is how often an empty site gains it for at least a second. Where the bound molecule stays that long, every collision is assumed to count, less any that a calculated saddle before that state turns back. Otherwise it's the collisions times the chance of its likeliest reaction that leaves its central atom there. It has a range where a product can fall back or carry that atom off, or where the whole molecule, if it ignored its neighbours, would fill most sites but leaves within a second, as the further step that uses that state up takes a second or no time. Where r²SCAN+rVV10 has a by-product leave within that second, its calculated exit is the further step, and gives no range. By our own criterion the inhibitor stays where a lone molecule takes the layer's form within 100 s at 100 Pa, and then can't return to the gas within a second. A form that loses an H to a metal, or an acidic one to a bare metallic nitride's N or a metal's adsorbed O (whose hop to the metal is assumed), stays instead unless it's over 0.2 eV uphill in free energy, with that H adsorbed or gone as H₂ at 0.1 Pa, and always where we lack the H's energy. The layer is then taken to be complete, unless heat removes one of its molecules, or takes one over the top of a scission on a metal (other than a β hydrogen's), within a second, which may only thin it, and the precursor then has no rate. Nor has it where a form that wouldn't last crosses such a top, or loses one of two fragments other than H, sooner than it returns to the gas. Otherwise, where no form stays the surface is taken to be clean, though a few molecules may still break there, and where only another form does, whose layer wasn't calculated, the precursor has no rate. A layer is full by our own cut-off on what a further molecule gains, and a missing molecule's site is as it was before the inhibitor came. Further bonds, cross-links and reactions of a molecule's leftover ligands are left out, and only a few sorts of loss were searched. A form that has given off a by-product is assumed not to return, though on a hydroxylated oxide it might, by taking a neighbouring OH's proton.", "the_inhibitor's_fate": {"Cu(111)": {"r²SCAN+rVV10": ["doesn't stay", "doesn't stay", "doesn't stay"], "rev-vdW-DF2": ["doesn't stay", "doesn't stay", "doesn't stay"], "optB88-vdW": ["doesn't stay", "doesn't stay", "doesn't stay"]}, "SiO₂": {"r²SCAN+rVV10": ["reacts too slowly to stay", "reacts too slowly to stay", "reacts too slowly to stay"], "rev-vdW-DF2": ["reacts too slowly to stay", "reacts too slowly to stay", "reacts too slowly to stay"], "optB88-vdW": ["reacts too slowly to stay", "stays", "stays"], "HSE06-D3(BJ)": ["reacts too slowly to stay", "reacts too slowly to stay", "reacts too slowly to stay"], "ωB97M-V": ["reacts too slowly to stay", "reacts too slowly to stay", "reacts too slowly to stay"]}}, "log10_of_the_precursor's_uptake_on_Cu(111)_over_that_on_SiO₂": {"without the inhibitor": {"r²SCAN+rVV10": [0.0, 0.0, 0.0], "rev-vdW-DF2": [0.0, 0.0, -0.8], "optB88-vdW": [0.0, 0.0, -0.8], "spread": [0.0, 0.0, 0.8]}}, "at_250_C": {"the inhibitor": "By r²SCAN+rVV10, on Cu(111) the inhibitor doesn't stay, and on SiO₂ it reacts too slowly to stay. On SiO₂ the inhibitor would react in about 10^3.2 s, so a longer dose or a slightly lower barrier would leave some of it. By optB88-vdW, on SiO₂ it stays.", "without the inhibitor": "By r²SCAN+rVV10, on Cu(111) the precursor binds by 2.8 eV and stays, and is assumed to be taken up at every collision, which is an upper limit, as any barrier on its way in is left out. On SiO₂ the precursor is taken up by reacting (O–H* + HfI₄ → O–HfI₃* + HI), at about 10^4 s⁻¹. Its calculated uptake is within tenfold on the two by all 3 methods. It's over 1 s⁻¹ on both by all 3 methods."}}}